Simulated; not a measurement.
{"formula": "Ba2YTaO6", "space_group": "Fm-3m", "property": "point defect", "of": {"defect": "Ta on Y's site"}, "method": {"name": "r²SCAN supercell at one k-point, searched from several starting structures in PBEsol, corrected for its size, and set against HSE06's band edges", "program": "VASP 6.6.1, with our DFT code for the band edges and the permittivity, and pydefect 0.10.1 for the correction"}, "notes": ["Where Ta has a partly filled d or f shell, its levels are less sure, since r²SCAN misplaces such a shell.", "Each charge's spin was chosen at a k-point that splits degenerate levels, and in PBEsol unless another came close there, so a higher one may be the true one. Only the nearest neighbours are listed, so longer bonds may be left out. In such a compound of Ta, HSE06's gap may be too wide as well as too narrow, and the levels' depths err with it. The edges' error also passes into the formation energies of charged states, and of those with a shallow or localised carrier.", "The remaining notes are on the crystal's structure and ground state.", "In a wide-gap oxide of Ti, V, Nb, Ta, Mo or W, the gap in r²SCAN is typically 0 to 15% below the measured edge of absorption, by our tests."], "caution": "Some of these results are doubtful; see the notes after them.", "values": {"host_band_gap_eV": 4.96, "stable_charges": [2, 1, -1], "transition_levels": [{"charges": "+2/+1", "above_valence_band_eV": 4.6, "below_conduction_band_eV": 0.36, "kind": "electron localised at the defect"}, {"charges": "+1/-1", "above_valence_band_eV": 4.79, "below_conduction_band_eV": 0.18}], "formation_energy_with_fermi_level_at_valence_band_top_eV": {"+2": -8.2, "+1": -3.6, "0": 1.34, "-1": 5.97}, "formation_energy_with_fermi_level_in_mid_gap_eV": -3.24, "growth_for_these_energies": {"favours_the_defect": "most", "chemical_potentials_from_elements_at_0_K_eV": {"Ta": 0.0, "Y": -2.93}, "in_equilibrium_with": ["elemental Ta", "solid Ba₅Ta₄O₁₅ from the Materials Project"]}, "opposite_growth": {"chemical_potentials_from_elements_at_0_K_eV": {"Ta": -11.18, "Y": -8.14}, "in_equilibrium_with": ["O₂ gas at 1000 K and 1 bar", "solid BaO from the Materials Project", "solid BaY₂O₄ from the Materials Project"], "adds_to_formation_energy_eV": 5.98}, "unpaired_electrons": {"+2": 0, "+1": 1, "-1": 3}, "capture_of_a_carrier": {"charge_before": 1, "captures": "hole", "zero_phonon_line_eV": 4.6, "relaxation_energy_eV": 1.15, "mean_phonon_energy_meV": 73, "huang_rhys_factor": 15.7, "classical_barrier_to_nonradiative_capture_eV": 2.58, "emission_peak_if_radiative_eV": 3.45, "emission_width_at_300_K_eV": 0.72}}, "structure": {"cell": {"a": 8.458}, "sites": [["Ba", "8c", 0.25, 0.25, 0.25], ["Y", "4a", 0, 0, 0], ["Ta", "4b", 0.5, 0.5, 0.5], ["O", "24e", 0.2643, 0, 0]], "relaxed_in": "r²SCAN", "starting_structure": "a calculated one from the Materials Project"}, "ground_state": {"method": "r²SCAN", "program": "our DFT code", "energy_above_hull_meV_per_atom": 0, "magnetic_order": "none"}, "notes_on_the_results": {"notes": ["The perfect crystal gains by a distortion that a defect or a carrier set off in another calculation, so it is probably unstable at 0 K, and these numbers are for the undistorted form.", "Charges from +2 to −4 were calculated, in a supercell of 60 atoms whose images lie 10.4 Å apart. There, at one mean-value k-point, away from Γ, VASP relaxed 24 defect structures with PBEsol, and then, with r²SCAN, the best at each charge that the defect held. A relaxation stops, often at its first step in the second functional, once it is predicted to gain under 4 meV more in the first or 8 meV in the second, and that gain is counted. One that runs out of steps may have up to 50 meV left. The size correction (after Kumagai and Oba) uses a static permittivity of 44.", "Aligned by the mean electrostatic potential, HSE06's valence-band top lies 0.72 eV below r²SCAN's, and its conduction-band bottom 0.28 eV above r²SCAN's, whose gap is 3.96 eV with the supercell's settings. These values leave out spin–orbit coupling, which narrows the ground state's gap by 0.07 eV. Unless it is said below, a deep level stays put while those edges move, so its depth changes by that edge's shift.", "At the level (+2/+1) the electron is localised on a single Ta (one with 6 O neighbours). Its energy is taken from the orbital that it fills, in the distorted cell with that orbital empty, since r²SCAN would spread it out, and moves with the conduction-band bottom from r²SCAN to HSE06. The level (+1/−1) takes more than one electron at once (negative U), and there the charge 0 lies 0.16 eV higher.", "At a charge of +2, it has 6 O at 2.03 Å, where Y had 6 O at 2.24 Å. At a charge of −1, with three unpaired electrons and 44% of the atoms' spin on one Ta, it has 6 O at 2.12 Å, where Y had 6 O at 2.24 Å. At a charge of +1 the defect has the localised electron. 64% of its orbital is on one Ta. The Ta's 6 bonds to O, of 2.03 Å, change by between −0.02 and +0.10 Å.", "At a charge of +1 the defect can capture a hole from the valence-band top, which frees 4.60 eV. The atoms then move, by 1.9 amu^½ Å in mass-weighted distance, and give 1.15 eV to phonons, so the emission peaks at 3.45 eV. Of that relaxation, 0.63 eV is the correction for the cell's size, mostly for the ions' polarisation beyond it. The motion and its forces are only those within the cell. By the forces that set off that motion, the phonons' mean energy is 73 meV, and so the Huang–Rhys factor is 16. That makes the band 0.68 eV wide at half its height in the cold, and 0.72 eV at 300 K. The two states' parabolas cross 2.6 eV up, which is the classical barrier to capture without light. Any error in HSE06's gap passes into these energies. Stiff modes rule the phonons' mean energy, so the Huang–Rhys factor is a lower bound. This isn't the light of a transition within Ta's own d or f shells, which wasn't calculated. The hole is taken from its band's edge, though by this method it first traps itself in this crystal, by 0.47 eV, which would lower the zero-phonon line by as much. In our tests in GaN, this method's emission peaks were 0.15 to 0.9 eV too low.", "O₂ is taken as no richer than at 1000 K and 1 bar, and all else is at 0 K. With the Fermi level less than 4.10 eV above the valence-band top its energy is below zero, so it would form until it had pushed the Fermi level back.", "Another form of this crystal is 1 meV per atom lower, so this one may be unstable to a distortion that this supercell can't hold."], "on_the_method": {"known_error": "This sort of defect wasn't checked systematically, but donors' levels deeper than 0.1 eV were 0.4 eV from measured ones on average, and anion vacancies' 0.6 eV; formation energies were 0.5 eV off for Schottky and Frenkel pairs, nearly all in halides, and a like calculation of neutral oxygen vacancies was 0.8 eV off."}}, "run_times": {"this_property": ["Our DFT code, HSE06 single point (10 atoms, 4×4×4 k-mesh): 15 s on 16 vCPUs (AMD EPYC).", "Our DFT code, r²SCAN single point with band energies (10 atoms, 5×5×5 k-mesh, bands at 4 k-points): 6 s on 4 vCPUs (AMD EPYC).", "Our DFT code, r²SCAN DFPT Γ-point phonons, permittivity and Born charges with their ground state (10 atoms, 4×4×4 k-mesh, further k-points of its own for the field's response): 40 s on 4 vCPUs (Intel Xeon).", "pydefect, finite-size charge corrections, 29 runs: 2 to 3 s each on 4 vCPUs, summing to 66 s.", "Its runs, timed or not, include those on the perfect crystal, and any on an element, but not those behind its hull of competing phases."]}}